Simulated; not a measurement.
{"formula": "Ta5Ga2As", "space_group": "Fmmm", "property": "electric field gradients and quadrupole couplings", "method": {"name": "r²SCAN", "program": "dft", "known_error": "In our tests on 74 crystals, 83 quadrupole couplings of various elements lay typically 10% from the measured ones, and within 25% four times in five, though small ones can be far off."}, "notes": ["The gradients are for atoms at rest. Vzz is the tensor's principal value of largest size. A coupling is the size of eQVzz/h, for the isotope's tabulated quadrupole moment Q (Stone, IAEA, INDC(NDS)-0833, 2021). A site's number counts its element's sites in the structure's order.", "Spin–orbit coupling is left out, which can move the gradients at and beside Ta. In our tests it moved some heavy elements' by next to nothing, and Bi's in Bi₂Se₃ by over half."], "values": {"sites": {"Ta1": {"Vzz_1e21_V_per_m2": 14.7, "asymmetry": 0.51, "isotope": "181Ta", "quadrupole_coupling_size_MHz": 1128, "highest_NQR_line_MHz": 235}, "Ta2": {"Vzz_1e21_V_per_m2": 11.7, "asymmetry": 0.12, "isotope": "181Ta", "quadrupole_coupling_size_MHz": 897, "highest_NQR_line_MHz": 192}, "Ta3": {"Vzz_1e21_V_per_m2": -8.51, "asymmetry": 0.23, "isotope": "181Ta", "quadrupole_coupling_size_MHz": 652, "highest_NQR_line_MHz": 139}, "Ga1": {"Vzz_1e21_V_per_m2": 4.21, "asymmetry": 0.01, "isotope": "69Ga", "quadrupole_coupling_size_MHz": 17.4, "highest_NQR_line_MHz": 8.71}, "Ga2": {"Vzz_1e21_V_per_m2": 5.82, "asymmetry": 0.17, "isotope": "69Ga", "quadrupole_coupling_size_MHz": 24.1, "highest_NQR_line_MHz": 12.1}, "As": {"Vzz_1e21_V_per_m2": 11.0, "asymmetry": 0.56, "Vzz_axis": "along a", "isotope": "75As", "quadrupole_coupling_size_MHz": 82.9, "highest_NQR_line_MHz": 43.6}}}, "structure": {"cell": {"a": 5.137, "b": 14.23, "c": 14.434}, "sites": [["Ta", "8g", 0.2505, 0, 0], ["Ta", "16m", 0, 0.1012, 0.3257], ["Ta", "16m", 0, 0.1783, 0.1008], ["Ga", "8f", 0.25, 0.25, 0.25], ["Ga", "8i", 0, 0, 0.1663], ["As", "8h", 0, 0.3342, 0]], "relaxed_in": "r²SCAN", "starting_structure": "a calculated one, made by putting other elements into a structure from the Materials Project or the Crystallography Open Database and relaxing it with the learned potential PET-OMat"}, "ground_state": {"method": "r²SCAN", "program": "dft", "energy_above_hull_meV_per_atom": 17, "magnetic_order": "none"}, "notes_on_the_results": {"notes": ["By Löwdin's projections, As's p orbital along the axis of Vzz holds 1.16 electrons, and the two across it 1.24 each on average. These counts move charge from anions to cations, so they compare only between sites with like neighbours, and to about 0.03 electron. In our tests an imbalance of under 0.2 electron followed the gradient poorly.", "At Ta1, Ta2, Ta3, Ga1 and Ga2, a coarser mesh of k-points may change the gradient by up to a quarter, or by 0.04 × 10²¹ V/m² where it is small."]}, "run_times": {"this_property": ["r²SCAN single point with electric field gradients, 2 runs (16 atoms): 16 s (375 k-points) and 39 s (900 k-points) on 16 vCPUs (AMD EPYC).", "r²SCAN single point (16 atoms, 375 k-points): 20 s on 16 vCPUs (AMD EPYC).", "Together these used 20 vCPU-minutes."]}}